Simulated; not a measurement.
{"formula": "Fr2HgCl2F2", "space_group": "I4/mmm", "property": "refractive index and optical absorption", "method": {"name": "r²SCAN+rVV10 by independent particles, moved to HSE06's gap, without excitons, local fields, phonons or spin–orbit coupling", "program": "dft", "known_error": "In our tests on 54 crystals with direct gaps over 1.2 eV, it missed the refractive index measured below the gap by 3% on average, while Abbe numbers were about a quarter too high, and absorption near the edge was often only half the measured."}, "notes": ["If p, d or f levels of Hg form a band edge, spin–orbit coupling mixes them, which can brighten a weak or forbidden transition, though not one that parity forbids, and can shrink the spread between polarisations.", "The onsets share the error of HSE06's gap. In our tests on 150 semiconductors to which it gave 1 to 4 eV, HSE06 missed the measured gap by 0.3 eV on average, and was up to about 1 eV too narrow in ionic ones.", "The remaining notes are on the crystal's structure and ground state.", "Nearly all the compounds of Fr from which the hull is built are copies of like elements' compounds, so a missing competing phase is likelier than usual.", "The gap of a halide in r²SCAN+rVV10 is typically 25 to 35% too narrow, by our tests."], "caution": "Some of these results are doubtful; see the notes after them.", "structure": {"cell": {"a": 4.946, "c": 16.038}, "sites": [["Fr", "4e", 0, 0, 0.3775], ["Hg", "2a", 0, 0, 0], ["Cl", "4e", 0, 0, 0.1546], ["F", "4c", 0, 0.5, 0]], "relaxed_in": "r²SCAN+rVV10", "starting_structure": "a guess, made by putting other elements into another crystal's structure, with its cell estimated from like compounds, by learned potentials and a fit to DFT's volumes"}, "values": {"refractive_index_at_long_wavelengths": 1.73, "electronic_permittivity": 3.01, "refractive_index_at_589_nm": 1.76, "refractive_index_at_589_nm_by_polarisation": {"across c": 1.72, "along c": 1.84}, "birefringence_at_long_wavelengths": 0.109, "birefringence_at_589_nm": 0.119, "abbe_number": 36, "onset_of_direct_absorption_at_1_per_μm_eV": 4.73, "onset_above_band_gap_eV": 1.08, "onset_of_direct_absorption_at_10_per_μm_eV": 4.94, "direct_absorption_at_589_nm_per_μm": 0, "efficiency_of_an_ideal_solar_cell_0.5_μm_thick_by_direct_absorption_percent": 0.0}, "ground_state": {"method": "r²SCAN+rVV10", "program": "dft", "energy_above_hull_meV_per_atom": 0, "magnetic_order": "none"}, "notes_on_the_results": {"notes": ["Every transition is moved up by 0.96 eV, which makes the least direct gap 4.62 eV, as in HSE06. The band gap in HSE06 is 3.65 eV, and without phonons nothing is absorbed between the two.", "The transition across r²SCAN+rVV10's least direct gap, at Γ, is forbidden or nearly so: its Kane energy 2|p|²/m is under 0.01 eV. The first transition at that point whose mean Kane energy is 1 eV or more lies 0.07 eV higher.", "Some polarisation reaches 1 per μm at 4.71 eV, and at 4.81 eV all of them do, a spread of 0.10 eV. By axis, it is first reached at 4.71 eV across c and 4.81 eV along c.", "Up to 12 eV, the mean ε₂, smoothed by 0.1 eV, has peaks of 1.5 at 5.2 eV, 2.0 at 7.3 eV and 2.7 at 9.5 eV.", "Spin–orbit coupling, which is left out, narrows the least direct gap by 0.26 eV, and may move the onsets by as much."]}, "run_times": {"this_property": ["HSE06 single point with band energies (7 atoms, 75 k-points, bands at 3 k-points): 17 s on 16 vCPUs (Intel Xeon).", "r²SCAN+rVV10 single point with independent-particle optics, 2 runs (7 atoms, 100 k-points): 20 s (1 k-point for the optics, 18 empty bands) and 98 s (36 empty bands, k·p interpolation between the k-points) on 4 vCPUs (Intel Xeon).", "Together these used 12 vCPU-minutes."]}}